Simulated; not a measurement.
{"formula": "Ti2(SO4)3", "space_group": "P-1", "property": "lattice thermal conductivity", "of": {"temperature_K": 600}, "method": {"name": "the phonons' Boltzmann equation with three-phonon, four-phonon and isotope scattering but none by spins, and wave-like tunnelling between branches, on forces from r²SCAN+U", "program": "The DFT code, phono3py 4.13 and FourPhonon 1.3, with our own scripts for the force constants", "known_error": "In our tests near 300 K, some in PBEsol, crystals that were too anharmonic for this method or had imaginary modes came out at 0.3 to 4 times the measured value."}, "notes": ["Those differ slightly, which adds to the error of any difference between the runs, and can by itself fail a check.", "The crystal is taken as perfectly ordered, and any mixing of its elements on one kind of site, as in a solid solution, would usually lower the conductivity, and greatly if their masses differ widely.", "The forces are those of the ferromagnetic state that was calculated, at 0 K. Heat that the spins carry is left out, and so is their scattering of phonons. That scattering would lower the lattice's part, above all where the spins are disordered. In our test at 300 K, MnF₂, MnO and MnTe, and NiO and Fe₂O₃ with a U, came out at 0.7 to 1.4 times their measured conductivities, but Cr₂O₃ at 3.4 times.", "An element's sites are numbered in the order in which the structure lists them.", "Wavevectors q are in the reciprocal axes of the conventional cell.", "The remaining notes are on the crystal's structure and ground state.", "r²SCAN+U can choose the wrong magnetic order, or give one to a crystal that really has none.", "A U can give moments to a compound with one d electron that really has none, as it does the metal SrVO₃, and VO₂, whose ions really pair.", "With a U, an order of the d orbitals can distort a crystal far more than it really does."], "caution": "Some of these results are doubtful; see the notes after them.", "values": {"conductivity_W_per_m_K": null}, "structure": {"cell": {"a": 8.4, "b": 8.406, "c": 8.924, "alpha": 62.94, "beta": 62.1, "gamma": 60.76}, "sites": [["Ti", "2i", 0.1438, 0.1425, 0.068], ["Ti", "2i", 0.3526, 0.3543, 0.4474], ["S", "2i", 0.0325, 0.4677, 0.2471], ["S", "2i", 0.2524, 0.9631, 0.7497], ["S", "2i", 0.4512, 0.7551, 0.2557], ["O", "2i", 0.02, 0.62, 0.0794], ["O", "2i", 0.1136, 0.2809, 0.2156], ["O", "2i", 0.1171, 0.893, 0.762], ["O", "2i", 0.1598, 0.4769, 0.3101], ["O", "2i", 0.1601, 0.5143, 0.6202], ["O", "2i", 0.2042, 0.9848, 0.9234], ["O", "2i", 0.2339, 0.1514, 0.6142], ["O", "2i", 0.2622, 0.8891, 0.2363], ["O", "2i", 0.3949, 0.2007, 0.907], ["O", "2i", 0.4511, 0.83, 0.7054], ["O", "2i", 0.465, 0.7685, 0.4083], ["O", "2i", 0.4657, 0.5593, 0.2892]], "relaxed_in": "r²SCAN+U (U = 1.4 eV on Ti)", "starting_structure": "a calculated one from the Materials Project"}, "ground_state": {"method": "r²SCAN+U", "program": "dft", "energy_above_hull_meV_per_atom": 9, "magnetic_order": "ferromagnetic", "kind_of_order_is_decided_in_this_method": false}, "notes_on_the_results": {"notes": ["The conductivity isn't settled, since the calculation gives its phonons a mean width of 18.0% of their frequencies, counting none as over 100%, which is too wide for the method, whose limit is 8%. That width may be the method's error, since the crystal has stiff bonds, with phonons up to 1272 cm⁻¹, and where such bonds swing, as in a molecular ion, this method can overstate four-phonon scattering. Without four-phonon scattering, whose calculated rates are unsure once they are so high, the mean width would be 6.1%. The fitted force constants give no imaginary phonon.", "The solution itself came to 1.12 W/(m K), as a mean over directions. That and the figures below may be far off, and count as no values. In our tests, crystals that were too anharmonic mostly came out at 0.4 to 0.9 times their measured conductivities, but CuI at 4 times. The force constants were fitted to the forces in 142 randomly displaced supercells, with Born charges found by perturbation theory with PBEsol+U, on the crystal as relaxed in that, with a U of 4 eV on Ti.", "By direction, the solution came to 1.06 W/(m K) along a, 1.12 along b and 1.15 along c.", "The heat capacity is 2.57 MJ/(m³ K). In displacements as large as classical thermal motion's, the cubic forces are 19% of the harmonic ones. The strongest bonds set that figure, which says little of a loosely held atom. Over all the modes, most of which carry little heat, the phonons' widths are on average 18.0% of their frequencies, and would be 6.1% without four-phonon scattering. Four-phonon collisions make 43% of the scattering of those that carry the heat.", "Half of the heat is carried by phonons below 173 cm⁻¹, and nine tenths below 391, in a spectrum that reaches 1272 and whose widest gap runs from 676 to 1013. Half is carried by free paths of over 0.36 nm, in modes that hold 5.6% of the heat capacity. Half is carried by phonons that are faster than 1.8 km/s, and half by those that live longer than 0.22 ps. These medians follow whichever modes still carry the heat, so more scattering can raise them.", "By frequency, in steps of 100 cm⁻¹ from zero, the shares of the heat are 37, 17, 22, 14, 3, 1 and 2%, with 3% above 700. By branch, counted from the lowest at each wavevector, the first 6 carry 7, 16, 4, 2, 2 and 1%, and the other 96 together 67%.", "These are the 8 modes with the largest shares of the heat on this mesh of 125 wavevectors, each with its number of equivalent wavevectors, its frequency, speed and lifetime, and their joint share: branch 2 at q = (0, 0, 1/5), ×2, 34 cm⁻¹, 4.2 km/s, 1.6 ps, 4.2%; branch 2 at q = (1/5, 0, 0), ×2, 36 cm⁻¹, 3.6 km/s, 1.8 ps, 3.5%; branch 2 at q = (0, 1/5, 0), ×2, 34 cm⁻¹, 3.9 km/s, 1.4 ps, 3.3%; branch 1 at q = (1/5, 0, 1/5), ×2, 24 cm⁻¹, 2.5 km/s, 1.6 ps, 1.4%; branch 1 at q = (0, 0, 1/5), ×2, 32 cm⁻¹, 3.5 km/s, 0.78 ps, 1.4%; branch 2 at q = (1/5, 0, 1/5), ×2, 32 cm⁻¹, 2.8 km/s, 1.2 ps, 1.3%; branch 3 at q = (1/5, 1/5, 1/5), ×2, 45 cm⁻¹, 4.2 km/s, 0.46 ps, 1.2%; branch 2 at q = (0, 1/5, 1/5), ×2, 31 cm⁻¹, 2.8 km/s, 0.88 ps, 1.0%. The modes nearest Γ also stand for the longer waves that the mesh misses, so their shares, and those of the lowest frequencies, depend on the mesh. The four-phonon rates are sampled at random, so the lifetime and share of a mode that is scattered mostly that way can be far off.", "It would be 22% higher without four-phonon scattering, the same with one isotope of each element, and the same by relaxation times, which treat every collision as resisting the flow. Tunnelling between modes gives 85% of it, or 0.95 W/(m K), which is left out of the shares of the heat above. In grains of 100 nm, whose walls scatter every phonon, it is 1.12 W/(m K), or 100% as much. That includes 0.95 W/(m K) of tunnelling, which was calculated again with the walls' scattering added to the modes' widths. Of the heat in those grains, tunnelling aside, half is carried below 178 cm⁻¹ and nine tenths below 392, and the lowest three branches carry 27%. With tunnelling, the conductivity within such a grain is 1.06 W/(m K) along a, 1.12 along b and 1.15 along c. Tunnelling isn't calculated again for the mean values without four-phonon scattering and with one isotope of each element, but is held at 0.95 W/(m K).", "By the fitted force constants, the lowest optical mode at Γ is 55 cm⁻¹, with 91% of its kinetic energy on O (17% on O7 and 16% on O11); and the lowest mode of the waves that double the cell, at q = (0, 1/2, 0), is 37 cm⁻¹, with 76% of its kinetic energy on O (17% on O7 and 13% on O6) and 19% on S (14% on S2). Under 40 cm⁻¹ the fit can be off by tens of cm⁻¹, and can hide a weak instability. A mode can be low because its atoms are heavy, so these shares needn't show which atom is held most loosely.", "At 600 K its phonons are strongly damped. Heat then also shifts their frequencies, which is left out, and can change the value by a third or more. The widths and the four-phonon share may be too high, and the conductivity too low, since the crystal has stiff bonds, with phonons up to 1272 cm⁻¹, and where such bonds swing, as in a molecular ion, this method can overstate four-phonon scattering.", "A separate calculation of its harmonic spectrum, by frozen waves, found no imaginary mode at its own wavevectors.", "The remaining notes are on the crystal's structure and ground state.", "The crystal's relaxation began in space group R-3 with 34 atoms in the primitive cell, and didn't keep that symmetry.", "The magnetic order is undecided, since the lowest states are too close to rank with confidence.", "The gap depends on the order: in r²SCAN+U and on the same k-points, another state, with opposed spins and no net moment, has a gap that is 0.07 eV wider."]}, "run_times": {"this_property": ["Drawing of randomly displaced supercells: 10 s on 4 vCPUs (Intel Xeon).", "r²SCAN+U single point, 144 runs (spin-polarised): from 40 s (102 atoms, 4 k-points) to 16 min (170 atoms, 4 k-points) on 16 vCPUs (AMD EPYC), summing to 9.8 h.", "r²SCAN+U single point, 2 runs (4 k-points, spin-polarised): 26 min (170 atoms) and 39 min (102 atoms) on 16 vCPUs (AMD EPYC).", "PBEsol+U single point, 3 runs (34 atoms, spin-polarised): from 16 s (3×3×3 k-mesh) to 67 s (100 k-points) on 16 vCPUs (AMD EPYC), summing to 99 s.", "PBEsol+U search for the lowest filling of the orbitals (34 atoms, 8 k-points, spin-polarised, light settings): 3.0 min on 4 vCPUs (AMD EPYC).", "PBEsol+U relaxation (34 atoms, 3×3×3 k-mesh, spin-polarised, 9 steps): 54 s on 16 vCPUs (AMD EPYC).", "PBEsol+U single point with band energies, 3 runs (34 atoms, 100 k-points, spin-polarised): from 48 s (bands at 75 k-points) to 80 s (bands at 122 k-points) on 16 vCPUs (AMD EPYC), summing to 3.0 min.", "PBEsol+U DFPT permittivity and Born charges with their ground state (34 atoms, 48 k-points, 4×4×4 k-mesh for the field's response in a reduced basis, spin-polarised): 10 min on 16 vCPUs (AMD EPYC).", "phono3py and FourPhonon, phonon Boltzmann transport with three-phonon scattering and randomly sampled four-phonon processes, after a fit of force constants to given forces (34 atoms, 125 three-phonon q-points): 24 min on 32 vCPUs (AMD EPYC).", "Together these used 191 vCPU-hours."]}}